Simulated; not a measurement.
{"formula": "GeAsS", "space_group": "Pnna", "property": "point defect", "of": {"defect": "Br on S's site"}, "method": {"name": "DD-RSH-CAM supercell at one k-point, with the atoms held where r²SCAN+rVV10 left them after a search in PBEsol, and corrected for its size", "program": "VASP 6.6.1, with our DFT code for the band gap and the permittivities, and pydefect 0.10.1 for the correction", "known_error": "Seventeen donors' levels were 0.19 eV from measured ones on average, but the six deeper than 0.1 eV were 0.4 off and the worst 1.7."}, "notes": ["Charges from +1 to −1 were calculated, in a supercell of 48 atoms whose images lie 10.0 Å apart. There, at one mean-value k-point, away from Γ, VASP relaxed ten defect structures with PBEsol, and then, with r²SCAN+rVV10, the best at each charge that the defect held. A relaxation stops, often at its first step in the second functional, once it is predicted to gain under 4 meV more in the first or 8 meV in the second, and that gain is counted. One that runs out of steps may have up to 50 meV left. The size correction (after Kumagai and Oba) uses a static permittivity of 6.8 to 12.2 by axis.", "Only the nearest neighbours are listed, so longer bonds may be left out.", "The remaining notes are on the crystal's structure and ground state.", "The gap in r²SCAN+rVV10 is typically 20 to 30% too narrow, by our tests."], "values": {"host_band_gap_eV": 2.83, "stable_charges": [1, -1], "further_charges_may_be_stable": true, "transition_levels": [{"charges": "+1/-1", "above_valence_band_eV": 1.92, "below_conduction_band_eV": 0.9}]}, "structure": {"cell": {"a": 4.981, "b": 10.004, "c": 11.635}, "sites": [["Ge", "4c", 0.25, 0, 0.2373], ["Ge", "4d", 0.6909, 0.25, 0.25], ["As", "8e", 0.0814, 0.5897, 0.8751], ["S", "8e", 0.0743, 0.651, 0.3811]], "relaxed_in": "r²SCAN+rVV10", "starting_structure": "a guess, made by putting other elements into another crystal's structure, and relaxing or resizing it with learned potentials"}, "ground_state": {"method": "r²SCAN+rVV10", "program": "our DFT code", "energy_above_hull_meV_per_atom": 0, "magnetic_order": "none"}, "notes_on_the_results": {"notes": ["VASP then ran DD-RSH-CAM on three of the defect's structures and on the perfect cell, with the atoms held. Those are the states that were stable in r²SCAN or might become so, and the hybrid hasn't tested any other charge. The valence-band top is the perfect cell's highest level, moved by r²SCAN's step from its k-point to the true top, and the gap of 2.8 eV is DD-RSH-CAM's by our DFT code. DD-RSH-CAM's share of exact exchange falls from 100% at short range to 13% at long range, which is the inverse of the crystal's electronic permittivity, and is half way between at 0.4 Å.", "As the Fermi level rises through the gap, the defect's charge goes from +1 to −1. (+1/−1) lies 1.92 eV above the valence-band top and 0.90 eV below the conduction-band bottom. It takes more than one electron at once, but there the charge 0 lies 0.05 eV higher, so near that a negative U isn't shown.", "Counting from the valence-band top, the study from r²SCAN+rVV10's energies, in HSE06's gap of 2.6 eV, has (+1/−1) at 1.66 eV. That puts (+1/−1) 0.93 eV below HSE06's conduction-band bottom.", "At a charge of +1, it has 2 Ge at 2.45 to 2.55 Å, where S had 2 Ge at 2.24 Å. At a charge of −1, it has 1 Ge at 2.35 Å, where S had 2 Ge at 2.24 Å (of which 1 Ge is now 4.01 Å away), and one Ge atom has moved 1.7 Å away from the defect's site."]}, "run_times": {"this_property": ["Our DFT code, r²SCAN DFPT permittivity and Born charges with their ground state (24 atoms, 36 k-points, further k-points of its own for the field's response): 81 s on 16 vCPUs (AMD EPYC).", "Our DFT code, RPA@r²SCAN dielectric matrix at one q-point with its ground state (24 atoms, 2 k-points, 2,419 empty bands, 100 eV screening cutoff): 2.1 min on 16 vCPUs (AMD EPYC).", "Our DFT code, DD-RSH-CAM single point (24 atoms, 20 k-points): 3.3 min on 32 vCPUs (AMD EPYC).", "Our DFT code, DD-RSH-CAM's screened stand-in single point with band energies (24 atoms, 20 k-points, bands at 5 k-points): 4.4 min on 32 vCPUs (AMD EPYC).", "Our DFT code, r²SCAN single point (24 atoms, 16 k-points): 14 s on 4 vCPUs (AMD EPYC).", "Our DFT code, r²SCAN single point (24 atoms, 72 k-points): 11 s on 16 vCPUs (AMD EPYC).", "Our DFT code, r²SCAN single point with band energies, 3 runs (24 atoms, 16 k-points): from 9 s (bands at 20 k-points) to 19 s (bands at 53 k-points) on 16 vCPUs (AMD EPYC), summing to 42 s.", "Our DFT code, r²SCAN single point with band energies, 2 runs (24 atoms): 21 s (16 k-points, bands at 10 k-points) and 26 s (32 k-points, bands at 4 k-points) on 4 vCPUs (AMD EPYC).", "Our DFT code, HSE06 single point with band energies (24 atoms, 20 k-points, bands at 5 k-points): 3.6 min on 32 vCPUs (AMD EPYC).", "Our DFT code, r²SCAN DFPT Γ-point phonons, permittivity and Born charges with their ground state (24 atoms, 36 k-points, further k-points of its own for the field's response): 3.0 min on 16 vCPUs (AMD EPYC).", "pydefect, finite-size charge corrections, 11 runs: 2 to 3 s each on 4 vCPUs (AMD EPYC), summing to 24 s.", "Its runs, timed or not, include those on the perfect crystal, and the semilocal search for the defect's structures."]}}